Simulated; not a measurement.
{"material": "ScRh₃ on BeTe(001)", "family": "metallic compounds on III–V and II–VI semiconductors", "design": {"semiconductor": "BeTe", "face": "(001)", "contact": "ScRh3"}, "name": "ScRh₃ on BeTe(001)", "semiconductor": "BeTe", "semiconductor_face": "(001)", "contact": "ScRh3", "contact_structure": "relaxed from COD 2310176", "contact_space_group": "Pm-3m", "spin": "none, so any magnetic order is left out", "terminating_element": null, "segregated_element": null, "method": "Periodic cells of alternating semiconductor and contact, each with two interfaces and its own orientation of the contact, which takes the strain. The learned potential PET-MAD chose each cell's endings and arrangement. Our DFT code then relaxed all but the semiconductor's middle in r²SCAN (PAW, 480 eV). A barrier joins r²SCAN's Fermi level to the bulk's HSE06 band edges through the electrostatic potential in that middle, with spin–orbit coupling in the valence edge. It and the interface energy are means of the cell's two interfaces. The interface energy is against the bulk semiconductor and the strained contact, whose strain energy is the learned potential's, at the chemical potentials given, which are in the middle of any range that is left free, and against the pure element for any added atoms. That with no reservoir has each cell at the potentials that favour it least, of those that the two crystals allow. A relaxation has settled once its forces are under 0.12 eV/Å and the next step promises under 0.03 eV, or once they are under 0.35 eV/Å and two steps have gained under 0.03 eV.", "check_against_measurements": {"summary": "This method failed its comparison with measurements on such contacts. Against 47 published barriers of cleanly laid contacts on III–V crystals, nearly all pure metals and two on an antimony-covered face, it was 0.30 eV off (root mean square), and 0.19 eV too low on average. The difference between two contacts on one crystal was 0.22 eV off, which is worse than the 0.17 eV of predicting none, though the difference between two semiconductors under one metal did beat that. These compounds, the ordered alloys and interface energies are unchecked. So these values are this method's, and aren't known to be a real contact's.", "properties": {}}, "notes": ["every interface is clean and at 0 K; the search lets the outer 3 to 4 Å of each crystal mix, which for a reactive metal can take up most or all of the contact, as that may be only 11 Å thick", "the search is short and can miss the lowest arrangement, and the barriers have no image lowering or band bending", "the k-mesh is shifted to leave out the zone's centre, so states at a band's very edge aren't sampled; a negative barrier means that the Fermi level lies in the band, and its size is rough", "VASP supplied the band edges' small steps from the k-mesh to the true extrema, and the spin–orbit shift", "the comparison with measurements above has no II–VI crystal; in a separate one, electron barriers on ZnS, ZnTe and CdTe were nearly 0.4 eV too low"], "caution": "Some of these results are doubtful; see the notes after them.", "electron_barrier_eV": 1.95, "hole_barrier_eV": 0.46, "hse06_band_gap_eV": 2.41, "interface_energy_J_per_m2": 0.26, "interface_energy_with_no_reservoir_J_per_m2": 1.21, "values_are": "means over the cells", "cells_without_a_result": 0, "barrier_standard_error_eV": 0.24, "barrier_standard_error_is": "from the difference between a cell's two interfaces", "chemical_potentials_against_the_elements_eV": {"Be": -0.47, "Te": -0.47, "Sc": -1.31, "Rh": -0.44}, "cells": [{"contact_face": "(100)", "contact_strains_percent": [2.7, 2.7], "area_angstrom2": 64.1, "formula": "Be32Rh38Sc17Te36", "electron_barrier_eV": 1.83, "hole_barrier_eV": 0.58, "interface_energy_J_per_m2": 0.0, "rough_electron_barriers_at_the_semiconductors_upper_and_lower_faces_from_the_field_in_its_middle_eV": [0.97, 2.69], "k_mesh": [4, 4, 1], "largest_force_eV_per_angstrom": 0.073, "relaxation_settled": true, "thickest_mixed_layer_angstrom": 4.1, "contact_atoms": 55, "contact_atoms_over_3.6_angstrom_from_the_semiconductors": 30, "structure_from_the_learned_potential": {"lattice_angstrom": [[8.005, 0.0, 0.0], [0.0, 8.005, 0.0], [0.013, -3.704, 38.113]], "species": ["Rh", "Rh", "Be", "Rh", "Rh", "Rh", "Rh", "Rh", "Be", "Rh", "Sc", "Sc", "Sc", "Sc", "Rh", "Rh", "Te", "Te", "Te", "Sc", "Te", "Be", "Be", "Te", "Te", "Te", "Te", "Be", "Be", "Be", "Be", "Te", "Te", "Te", "Te", "Be", "Be", "Be", "Be", "Te", "Te", "Te", "Te", "Be", "Be", "Be", "Be", "Te", "Te", "Te", "Te", "Be", "Be", "Be", "Be", "Te", "Te", "Te", "Te", "Be", "Be", "Be", "Be", "Te", "Te", "Te", "Te", "Be", "Be", "Be", "Be", "Te", "Te", "Te", "Te", "Be", "Be", "Be", "Be", "Te", "Te", "Te", "Te", "Rh", "Rh", "Rh", "Rh", "Sc", "Sc", "Sc", "Sc", "Rh", "Rh", "Rh", "Rh", "Rh", "Rh", "Rh", "Rh", "Sc", "Sc", "Sc", "Sc", "Rh", "Rh", "Rh", "Rh", "Rh", "Rh", "Rh", "Rh", "Rh", "Rh", "Rh", "Rh", "Sc", "Sc", "Sc", "Sc", "Rh", "Rh", "Rh", "Rh"], "cartesian_positions_angstrom": [[-0.038, 1.739, -15.412], [3.968, 1.757, -15.385], [5.988, 3.846, -15.376], [5.988, 7.712, -15.384], [4.046, 5.646, -15.342], [-0.048, 5.656, -15.294], [2.056, 3.717, -15.29], [2.003, 7.669, -15.2], [4.149, 3.631, -14.119], [5.882, 2.161, -13.521], [0.007, 3.57, -13.605], [7.813, 7.844, -13.567], [2.19, 5.613, -13.537], [4.271, -0.142, -13.544], [2.023, 1.761, -13.466], [5.891, 5.313, -13.458], [7.886, 5.739, -11.528], [0.13, 1.693, -11.411], [3.773, 1.817, -11.523], [5.877, 3.634, -11.229], [4.128, 5.913, -11.362], [5.974, 6.138, -9.629], [1.924, 1.953, -9.526], [1.98, 4.08, -8.544], [6.024, 0.186, -8.529], [2.019, 7.849, -8.527], [6.0, 4.055, -8.396], [4.007, 0.005, -7.122], [0.02, -0.0, -7.123], [3.91, 3.999, -7.072], [0.074, 4.0, -7.06], [4.0, 6.009, -5.651], [3.998, 1.997, -5.653], [0.002, 6.011, -5.647], [0.007, 1.992, -5.648], [6.004, 2.001, -4.245], [6.004, 6.004, -4.245], [2.001, 2.001, -4.245], [2.001, 6.004, -4.245], [6.004, 4.002, -2.83], [6.004, 8.005, -2.83], [2.001, 4.002, -2.83], [2.001, 8.005, -2.83], [0.0, 0.0, -1.415], [0.0, 4.002, -1.415], [4.002, 0.0, -1.415], [4.002, 4.002, -1.415], [0.0, 2.001, 0.0], [0.0, 6.004, 0.0], [4.002, 2.001, 0.0], [4.002, 6.004, 0.0], [2.001, 6.004, 1.415], [2.001, 2.001, 1.415], [6.004, 6.004, 1.415], [6.004, 2.001, 1.415], [2.001, 8.005, 2.83], [2.001, 4.002, 2.83], [6.004, 8.005, 2.83], [6.004, 4.002, 2.83], [4.002, 4.002, 4.245], [4.002, 0.0, 4.245], [8.005, 4.002, 4.245], [8.005, 0.0, 4.245], [3.997, 6.002, 5.672], [4.003, 2.0, 5.672], [0.002, 6.002, 5.672], [-0.003, 2.0, 5.672], [6.001, 6.003, 7.062], [1.999, 6.003, 7.069], [6.001, 2.001, 7.067], [1.999, 2.001, 7.065], [6.002, 4.003, 8.503], [6.001, -0.004, 8.502], [2.0, 0.0, 8.504], [2.0, 3.999, 8.505], [4.0, 4.001, 9.89], [4.0, -0.001, 9.889], [8.001, 4.002, 9.89], [8.001, -0.001, 9.889], [4.001, 6.001, 11.335], [-0.001, 1.997, 11.335], [-0.002, 6.001, 11.336], [4.001, 1.997, 11.336], [6.002, 1.997, 13.239], [6.002, 6.001, 13.238], [2.0, 6.002, 13.238], [2.0, 1.996, 13.24], [8.002, -0.0, 13.463], [4.0, -0.003, 13.463], [3.996, 4.001, 13.46], [8.006, 3.999, 13.459], [8.002, 6.0, 15.19], [4.001, 2.001, 15.193], [8.003, 2.001, 15.196], [4.001, 6.0, 15.194], [1.998, 7.999, 15.218], [6.002, 3.996, 15.209], [6.001, 7.999, 15.22], [1.998, 3.996, 15.218], [7.996, -0.003, 17.103], [7.992, 4.007, 17.112], [4.005, 0.004, 17.102], [4.008, 4.0, 17.109], [1.998, 2.003, 17.106], [1.996, 5.999, 17.091], [6.003, 2.015, 17.105], [6.002, 5.992, 17.098], [1.996, -0.007, 18.974], [1.995, 4.0, 18.997], [6.004, -0.005, 18.995], [6.004, 4.005, 19.038], [8.004, 2.005, 18.995], [7.997, 5.998, 19.002], [4.003, 2.006, 18.999], [4.002, 5.998, 18.982], [8.052, 0.022, 20.849], [8.034, 3.975, 20.907], [3.958, 0.003, 20.828], [3.972, 3.996, 20.882], [1.999, 2.007, 20.943], [1.998, 5.982, 20.884], [6.015, 1.939, 20.922], [5.984, 6.056, 20.914]]}, "structure_relaxed_in_r2scan": {"lattice_angstrom": [[8.005, 0.0, 0.0], [0.0, 8.005, 0.0], [0.006, -3.695, 38.081]], "species": ["Rh", "Rh", "Be", "Rh", "Rh", "Rh", "Rh", "Rh", "Be", "Rh", "Sc", "Sc", "Sc", "Sc", "Rh", "Rh", "Te", "Te", "Te", "Sc", "Te", "Be", "Be", "Te", "Te", "Te", "Te", "Be", "Be", "Be", "Be", "Te", "Te", "Te", "Te", "Be", "Be", "Be", "Be", "Te", "Te", "Te", "Te", "Be", "Be", "Be", "Be", "Te", "Te", "Te", "Te", "Be", "Be", "Be", "Be", "Te", "Te", "Te", "Te", "Be", "Be", "Be", "Be", "Te", "Te", "Te", "Te", "Be", "Be", "Be", "Be", "Te", "Te", "Te", "Te", "Be", "Be", "Be", "Be", "Te", "Te", "Te", "Te", "Rh", "Rh", "Rh", "Rh", "Sc", "Sc", "Sc", "Sc", "Rh", "Rh", "Rh", "Rh", "Rh", "Rh", "Rh", "Rh", "Sc", "Sc", "Sc", "Sc", "Rh", "Rh", "Rh", "Rh", "Rh", "Rh", "Rh", "Rh", "Rh", "Rh", "Rh", "Rh", "Sc", "Sc", "Sc", "Sc", "Rh", "Rh", "Rh", "Rh"], "cartesian_positions_angstrom": [[-0.041, 1.732, -15.424], [3.991, 1.76, -15.378], [5.965, 3.804, -15.377], [5.983, 7.705, -15.42], [4.047, 5.616, -15.313], [-0.03, 5.639, -15.27], [2.071, 3.683, -15.248], [2.015, 7.651, -15.164], [4.163, 3.601, -14.092], [5.896, 2.086, -13.486], [-0.012, 3.562, -13.625], [7.795, 7.832, -13.603], [2.198, 5.606, -13.526], [4.276, -0.129, -13.566], [1.988, 1.736, -13.461], [5.916, 5.341, -13.478], [7.911, 5.74, -11.546], [0.086, 1.67, -11.447], [3.745, 1.87, -11.569], [5.868, 3.69, -11.23], [4.143, 5.972, -11.366], [5.962, 6.131, -9.592], [1.935, 1.958, -9.479], [1.979, 4.085, -8.552], [6.024, 0.171, -8.513], [2.016, 7.857, -8.53], [5.997, 4.034, -8.404], [4.006, 0.011, -7.112], [0.015, 0.006, -7.108], [3.909, 4.002, -7.064], [0.073, 4.001, -7.052], [3.994, 6.013, -5.656], [3.999, 1.998, -5.654], [0.008, 6.013, -5.651], [0.004, 1.996, -5.648], [6.004, 2.001, -4.245], [6.004, 6.004, -4.245], [2.001, 2.001, -4.245], [2.001, 6.004, -4.245], [6.004, 4.002, -2.83], [6.004, 8.005, -2.83], [2.001, 4.002, -2.83], [2.001, 8.005, -2.83], [0.0, 0.0, -1.415], [0.0, 4.002, -1.415], [4.002, 0.0, -1.415], [4.002, 4.002, -1.415], [0.0, 2.001, 0.0], [0.0, 6.004, 0.0], [4.002, 2.001, 0.0], [4.002, 6.004, 0.0], [2.001, 6.004, 1.415], [2.001, 2.001, 1.415], [6.004, 6.004, 1.415], [6.004, 2.001, 1.415], [2.001, 8.005, 2.83], [2.001, 4.002, 2.83], [6.004, 8.005, 2.83], [6.004, 4.002, 2.83], [4.002, 4.002, 4.245], [4.002, 0.0, 4.245], [8.005, 4.002, 4.245], [8.005, 0.0, 4.245], [4.002, 6.003, 5.676], [4.001, 2.001, 5.676], [-0.0, 6.003, 5.676], [0.001, 2.001, 5.676], [6.003, 6.003, 7.078], [2.001, 6.003, 7.078], [6.003, 2.0, 7.076], [2.001, 2.001, 7.078], [6.003, 4.001, 8.512], [6.003, 0.0, 8.512], [2.001, -0.001, 8.513], [2.001, 4.002, 8.514], [4.002, 4.001, 9.903], [4.002, -0.002, 9.903], [8.003, 4.002, 9.903], [8.004, -0.002, 9.903], [4.001, 6.002, 11.353], [-0.001, 1.999, 11.352], [-0.002, 6.002, 11.352], [4.003, 1.999, 11.354], [6.002, 1.995, 13.219], [6.002, 6.006, 13.226], [1.999, 6.004, 13.221], [2.001, 1.995, 13.227], [8.004, -0.0, 13.506], [3.999, -0.003, 13.507], [3.988, 4.001, 13.507], [8.016, 3.999, 13.505], [8.003, 6.002, 15.186], [4.009, 2.0, 15.193], [7.999, 2.001, 15.195], [3.998, 6.002, 15.192], [2.0, 8.003, 15.217], [6.003, 3.997, 15.196], [6.002, 8.008, 15.214], [2.0, 4.0, 15.23], [7.991, -0.004, 17.1], [7.987, 4.001, 17.105], [4.013, 0.003, 17.103], [4.017, 3.996, 17.101], [1.996, 1.997, 17.108], [1.995, 6.004, 17.095], [6.006, 2.025, 17.124], [6.004, 5.981, 17.092], [1.993, -0.006, 18.96], [1.996, 4.002, 18.978], [6.009, -0.016, 18.986], [6.003, 4.011, 19.039], [8.022, 2.0, 18.992], [7.989, 5.987, 18.988], [3.994, 2.01, 18.984], [4.013, 5.984, 18.966], [8.056, 0.029, 20.85], [8.048, 3.96, 20.893], [3.958, 0.006, 20.809], [3.953, 3.984, 20.875], [2.008, 2.007, 20.927], [2.0, 5.983, 20.82], [6.016, 1.945, 20.86], [5.988, 6.055, 20.874]]}}, {"contact_face": "(110)", "contact_strains_percent": [2.7, -3.1], "area_angstrom2": 64.1, "formula": "Be31Rh39Sc18Te36", "electron_barrier_eV": 2.1, "hole_barrier_eV": 0.3, "interface_energy_J_per_m2": 0.19, "rough_electron_barriers_at_the_semiconductors_upper_and_lower_faces_from_the_field_in_its_middle_eV": [2.02, 2.19], "k_mesh": [6, 2, 1], "largest_force_eV_per_angstrom": 0.037, "relaxation_settled": true, "thickest_mixed_layer_angstrom": 2.2, "contact_atoms": 57, "contact_atoms_over_3.6_angstrom_from_the_semiconductors": 36, "structure_from_the_learned_potential": {"lattice_angstrom": [[4.002, 4.002, 0.0], [-8.005, 8.005, 0.0], [-3.546, 1.451, 38.904]], "species": ["Rh", "Sc", "Rh", "Rh", "Sc", "Sc", "Rh", "Rh", "Rh", "Rh", "Rh", "Rh", "Sc", "Sc", "Sc", "Rh", "Rh", "Rh", "Be", "Te", "Te", "Te", "Te", "Sc", "Be", "Be", "Te", "Te", "Te", "Te", "Be", "Be", "Be", "Be", "Te", "Te", "Te", "Te", "Be", "Be", "Be", "Be", "Te", "Te", "Te", "Te", "Be", "Be", "Be", "Be", "Te", "Te", "Te", "Te", "Be", "Be", "Be", "Be", "Te", "Te", "Te", "Te", "Be", "Be", "Be", "Be", "Te", "Te", "Te", "Te", "Be", "Be", "Be", "Be", "Te", "Te", "Te", "Te", "Be", "Be", "Be", "Te", "Te", "Te", "Te", "Sc", "Sc", "Be", "Rh", "Rh", "Sc", "Rh", "Sc", "Sc", "Rh", "Rh", "Rh", "Rh", "Rh", "Rh", "Rh", "Sc", "Sc", "Rh", "Rh", "Sc", "Rh", "Rh", "Rh", "Rh", "Rh", "Rh", "Sc", "Sc", "Sc", "Rh", "Rh", "Rh", "Rh", "Rh", "Rh", "Rh", "Rh", "Rh"], "cartesian_positions_angstrom": [[-5.667, 5.872, -16.596], [-3.653, 7.87, -16.598], [-2.952, 3.157, -16.567], [-0.299, 0.543, -16.524], [-0.938, 5.17, -16.552], [1.684, 2.558, -16.483], [-3.301, 5.504, -15.315], [-1.276, 7.557, -15.302], [-5.911, 8.188, -15.144], [-3.956, 10.144, -15.14], [-0.66, 2.902, -15.102], [1.338, 4.899, -15.1], [-0.296, 0.494, -13.902], [-5.584, 5.833, -13.884], [-2.988, 3.232, -13.765], [-3.482, 7.672, -13.757], [1.713, 2.51, -13.607], [-1.356, 5.584, -13.57], [0.179, 4.059, -13.308], [-4.06, 9.734, -12.315], [-3.433, 5.744, -11.903], [0.074, 5.794, -11.245], [-0.074, 1.656, -11.266], [2.024, 3.495, -11.114], [-1.964, 6.045, -9.842], [-1.93, 2.044, -9.691], [-2.024, 8.096, -8.63], [-5.966, 7.994, -8.607], [-2.03, 4.057, -8.44], [2.034, 4.018, -8.336], [-4.041, 8.003, -7.188], [-0.134, 8.019, -7.108], [-7.797, 7.98, -7.092], [-0.021, 4.007, -7.003], [0.005, 1.99, -5.64], [-0.013, 6.024, -5.648], [-4.008, 6.01, -5.671], [-3.987, 9.985, -5.658], [-6.004, 6.004, -4.245], [2.001, 2.001, -4.245], [2.001, 6.004, -4.245], [-2.001, 6.004, -4.245], [-6.004, 8.005, -2.83], [2.001, 4.002, -2.83], [-2.001, 4.002, -2.83], [-2.001, 8.005, -2.83], [0.0, 8.005, -1.415], [-4.002, 8.005, -1.415], [0.0, 0.0, -1.415], [0.0, 4.002, -1.415], [-4.002, 6.004, 0.0], [-4.002, 10.006, 0.0], [0.0, 2.001, 0.0], [0.0, 6.004, 0.0], [2.001, 6.004, 1.415], [-2.001, 6.004, 1.415], [-2.001, 10.006, 1.415], [2.001, 2.001, 1.415], [-2.001, 4.002, 2.83], [-2.001, 8.005, 2.83], [-6.004, 8.005, 2.83], [2.001, 4.002, 2.83], [0.0, 0.0, 4.245], [0.0, 4.002, 4.245], [-4.002, 4.002, 4.245], [-4.002, 8.005, 4.245], [-0.001, 2.001, 5.676], [0.01, 5.997, 5.67], [-4.004, 6.001, 5.645], [-4.01, 10.009, 5.646], [-6.014, 6.033, 7.031], [-2.005, 5.964, 7.061], [2.011, 2.065, 7.099], [2.009, 5.946, 7.15], [-2.069, 8.017, 8.405], [-2.045, 4.016, 8.509], [-5.994, 7.998, 8.498], [1.93, 3.972, 8.557], [-0.131, 8.016, 9.764], [3.941, 3.951, 9.824], [-3.968, 7.999, 9.867], [0.103, 6.108, 11.204], [-3.987, 6.008, 11.357], [-3.938, 9.962, 11.377], [0.054, 1.868, 11.404], [-1.749, 3.985, 11.512], [-6.01, 8.063, 12.511], [-2.974, 5.249, 13.65], [0.495, 1.575, 13.941], [-4.56, 6.689, 13.971], [2.777, 3.293, 13.931], [-1.544, 3.683, 14.009], [-2.53, 8.682, 13.944], [0.166, 5.974, 14.064], [-6.917, 7.06, 15.249], [-4.946, 9.02, 15.254], [-4.149, 4.275, 15.345], [-2.116, 6.334, 15.376], [0.579, 3.657, 15.528], [2.459, 5.55, 15.541], [-2.548, 8.691, 16.648], [-4.523, 6.655, 16.714], [-1.859, 4.002, 16.808], [2.869, 3.258, 16.811], [0.152, 5.989, 16.838], [0.848, 1.28, 16.835], [-6.83, 6.954, 18.159], [-1.512, 1.645, 18.225], [-4.21, 4.328, 18.152], [-4.823, 8.962, 18.158], [0.487, 3.644, 18.222], [-2.197, 6.34, 18.166], [2.821, 3.314, 19.575], [0.141, 5.994, 19.578], [-2.505, 8.642, 19.535], [0.828, 1.306, 19.57], [-1.86, 3.991, 19.573], [-4.502, 6.634, 19.549], [-4.832, 8.969, 20.912], [0.45, 3.664, 20.983], [-2.172, 6.31, 20.952], [-6.832, 6.962, 20.916], [-1.538, 1.671, 20.982], [-4.183, 4.307, 20.952]]}, "structure_relaxed_in_r2scan": {"lattice_angstrom": [[4.002, 4.002, 0.0], [-8.005, 8.005, 0.0], [-3.546, 1.444, 38.867]], "species": ["Rh", "Sc", "Rh", "Rh", "Sc", "Sc", "Rh", "Rh", "Rh", "Rh", "Rh", "Rh", "Sc", "Sc", "Sc", "Rh", "Rh", "Rh", "Be", "Te", "Te", "Te", "Te", "Sc", "Be", "Be", "Te", "Te", "Te", "Te", "Be", "Be", "Be", "Be", "Te", "Te", "Te", "Te", "Be", "Be", "Be", "Be", "Te", "Te", "Te", "Te", "Be", "Be", "Be", "Be", "Te", "Te", "Te", "Te", "Be", "Be", "Be", "Be", "Te", "Te", "Te", "Te", "Be", "Be", "Be", "Be", "Te", "Te", "Te", "Te", "Be", "Be", "Be", "Be", "Te", "Te", "Te", "Te", "Be", "Be", "Be", "Te", "Te", "Te", "Te", "Sc", "Sc", "Be", "Rh", "Rh", "Sc", "Rh", "Sc", "Sc", "Rh", "Rh", "Rh", "Rh", "Rh", "Rh", "Rh", "Sc", "Sc", "Rh", "Rh", "Sc", "Rh", "Rh", "Rh", "Rh", "Rh", "Rh", "Sc", "Sc", "Sc", "Rh", "Rh", "Rh", "Rh", "Rh", "Rh", "Rh", "Rh", "Rh"], "cartesian_positions_angstrom": [[-5.695, 5.9, -16.582], [-3.664, 7.89, -16.567], [-2.962, 3.164, -16.56], [-0.297, 0.564, -16.522], [-0.962, 5.193, -16.524], [1.68, 2.584, -16.45], [-3.31, 5.519, -15.276], [-1.289, 7.58, -15.27], [-5.908, 8.226, -15.124], [-3.964, 10.197, -15.136], [-0.669, 2.928, -15.09], [1.335, 4.924, -15.103], [-0.273, 0.563, -13.894], [-5.6, 5.871, -13.889], [-3.02, 3.261, -13.783], [-3.511, 7.739, -13.781], [1.762, 2.541, -13.626], [-1.29, 5.522, -13.61], [0.229, 4.037, -13.302], [-4.037, 9.775, -12.29], [-3.378, 5.77, -11.981], [0.112, 5.824, -11.254], [0.04, 1.568, -11.117], [2.003, 3.538, -11.118], [-1.93, 6.038, -9.872], [-1.906, 2.02, -9.682], [-2.03, 8.073, -8.591], [-5.989, 7.788, -8.559], [-2.035, 4.048, -8.465], [2.015, 3.978, -8.326], [-4.039, 7.986, -7.16], [-0.111, 8.008, -7.102], [-7.846, 7.973, -7.065], [-0.04, 4.013, -7.01], [0.008, 1.989, -5.648], [-0.012, 6.023, -5.649], [-4.007, 5.996, -5.668], [-3.999, 9.967, -5.659], [-6.004, 6.004, -4.245], [2.001, 2.001, -4.245], [2.001, 6.004, -4.245], [-2.001, 6.004, -4.245], [-6.004, 8.005, -2.83], [2.001, 4.002, -2.83], [-2.001, 4.002, -2.83], [-2.001, 8.005, -2.83], [0.0, 8.005, -1.415], [-4.002, 8.005, -1.415], [0.0, 0.0, -1.415], [0.0, 4.002, -1.415], [-4.002, 6.004, 0.0], [-4.002, 10.006, 0.0], [0.0, 2.001, 0.0], [0.0, 6.004, 0.0], [2.001, 6.004, 1.415], [-2.001, 6.004, 1.415], [-2.001, 10.006, 1.415], [2.001, 2.001, 1.415], [-2.001, 4.002, 2.83], [-2.001, 8.005, 2.83], [-6.004, 8.005, 2.83], [2.001, 4.002, 2.83], [0.0, 0.0, 4.245], [0.0, 4.002, 4.245], [-4.002, 4.002, 4.245], [-4.002, 8.005, 4.245], [0.0, 2.001, 5.678], [0.014, 5.99, 5.676], [-3.992, 5.996, 5.644], [-3.999, 10.003, 5.646], [-5.993, 6.005, 7.022], [-2.003, 5.947, 7.065], [2.021, 2.049, 7.077], [2.012, 5.944, 7.14], [-2.036, 7.995, 8.419], [-2.02, 3.999, 8.534], [-5.968, 7.978, 8.476], [1.962, 3.954, 8.541], [-0.101, 7.969, 9.778], [3.981, 3.915, 9.782], [-3.945, 7.979, 9.844], [0.166, 6.039, 11.238], [-3.958, 5.989, 11.327], [-3.923, 9.948, 11.376], [0.135, 1.866, 11.286], [-1.727, 3.945, 11.58], [-6.019, 8.051, 12.421], [-3.006, 5.327, 13.58], [0.395, 1.67, 13.856], [-4.595, 6.735, 13.929], [2.786, 3.284, 13.952], [-1.607, 3.787, 14.099], [-2.566, 8.73, 13.981], [0.157, 6.012, 14.106], [-6.923, 7.096, 15.251], [-4.964, 9.022, 15.26], [-4.168, 4.326, 15.345], [-2.154, 6.357, 15.378], [0.564, 3.664, 15.543], [2.476, 5.587, 15.55], [-2.57, 8.708, 16.678], [-4.558, 6.684, 16.705], [-1.885, 4.035, 16.832], [2.854, 3.274, 16.813], [0.136, 6.014, 16.816], [0.842, 1.291, 16.812], [-6.846, 6.998, 18.157], [-1.504, 1.67, 18.206], [-4.222, 4.36, 18.143], [-4.867, 8.982, 18.15], [0.466, 3.649, 18.206], [-2.225, 6.357, 18.153], [2.811, 3.329, 19.56], [0.135, 6.016, 19.558], [-2.524, 8.665, 19.524], [0.814, 1.326, 19.557], [-1.868, 4.007, 19.569], [-4.511, 6.666, 19.548], [-4.858, 8.982, 20.915], [0.432, 3.665, 20.95], [-2.199, 6.317, 20.932], [-6.843, 6.99, 20.912], [-1.535, 1.688, 20.958], [-4.193, 4.339, 20.934]]}}, {"contact_face": "(111)", "contact_strains_percent": [2.7, -1.1], "area_angstrom2": 80.1, "formula": "Be40Rh46Sc20Te46", "electron_barrier_eV": 2.06, "hole_barrier_eV": 0.35, "interface_energy_J_per_m2": 0.46, "rough_electron_barriers_at_the_semiconductors_upper_and_lower_faces_from_the_field_in_its_middle_eV": [1.74, 2.37], "k_mesh": [6, 2, 1], "largest_force_eV_per_angstrom": 0.097, "relaxation_settled": true, "thickest_mixed_layer_angstrom": 2.5, "contact_atoms": 66, "contact_atoms_over_3.6_angstrom_from_the_semiconductors": 40, "structure_from_the_learned_potential": {"lattice_angstrom": [[4.002, 4.002, 0.0], [-12.007, 8.005, 0.0], [-6.739, 2.601, 38.251]], "species": ["Sc", "Rh", "Rh", "Sc", "Rh", "Rh", "Rh", "Rh", "Rh", "Rh", "Rh", "Sc", "Be", "Rh", "Rh", "Sc", "Rh", "Rh", "Rh", "Sc", "Sc", "Rh", "Rh", "Be", "Te", "Te", "Te", "Sc", "Te", "Te", "Be", "Be", "Be", "Te", "Te", "Te", "Te", "Te", "Be", "Be", "Be", "Be", "Be", "Te", "Te", "Te", "Te", "Te", "Be", "Be", "Be", "Be", "Be", "Te", "Te", "Te", "Te", "Te", "Be", "Be", "Be", "Be", "Be", "Te", "Te", "Te", "Te", "Te", "Be", "Be", "Be", "Be", "Be", "Te", "Te", "Te", "Te", "Te", "Be", "Be", "Be", "Be", "Be", "Te", "Te", "Te", "Te", "Te", "Be", "Be", "Be", "Be", "Be", "Te", "Te", "Te", "Te", "Te", "Be", "Be", "Be", "Be", "Be", "Te", "Te", "Te", "Te", "Te", "Sc", "Sc", "Sc", "Sc", "Rh", "Rh", "Rh", "Te", "Rh", "Rh", "Sc", "Rh", "Rh", "Rh", "Rh", "Sc", "Rh", "Rh", "Rh", "Sc", "Rh", "Rh", "Rh", "Sc", "Sc", "Sc", "Rh", "Rh", "Rh", "Rh", "Rh", "Rh", "Rh", "Rh", "Rh", "Sc", "Sc", "Sc", "Rh", "Rh", "Rh", "Rh", "Rh", "Rh"], "cartesian_positions_angstrom": [[-4.238, 7.962, -15.968], [-0.79, 4.573, -15.911], [-6.105, 5.878, -15.849], [-9.457, 9.233, -15.806], [1.906, 3.95, -15.8], [-7.411, 11.255, -15.772], [-0.135, 1.925, -15.781], [-8.774, 6.609, -15.746], [-1.576, 7.184, -15.749], [-3.494, 5.254, -15.744], [-6.823, 8.58, -15.684], [-2.819, 2.61, -15.678], [-3.262, 7.009, -13.851], [-7.501, 5.299, -13.714], [-8.951, 10.742, -13.66], [0.408, 3.549, -13.694], [-1.88, 5.285, -13.658], [-10.978, 8.823, -13.583], [-5.513, 7.261, -13.624], [-4.893, 4.485, -13.585], [-6.215, 10.116, -13.54], [-1.613, 1.523, -13.429], [-8.221, 8.082, -13.267], [3.494, 4.075, -12.08], [0.112, 6.001, -12.052], [-4.03, 6.266, -11.479], [-8.015, 6.18, -11.362], [-2.055, 4.056, -11.29], [-8.156, 9.804, -11.196], [0.146, 2.108, -11.166], [-6.013, 9.992, -9.926], [-6.019, 6.028, -9.831], [-10.011, 9.98, -9.542], [-5.98, 3.987, -8.614], [2.003, 4.076, -8.493], [-5.978, 8.038, -8.488], [-2.002, 4.045, -8.497], [-10.043, 7.899, -8.399], [-4.017, 4.036, -7.158], [-0.012, 4.015, -7.12], [-3.89, 8.021, -7.119], [-7.99, 7.981, -7.04], [3.909, 3.98, -7.024], [-0.001, 2.005, -5.65], [-7.992, 5.989, -5.649], [-8.011, 9.98, -5.634], [-0.004, 6.026, -5.67], [-3.998, 6.023, -5.671], [-6.004, 10.006, -4.245], [-2.001, 6.004, -4.245], [-6.004, 6.004, -4.245], [2.001, 2.001, -4.245], [-2.001, 2.001, -4.245], [-10.006, 8.005, -2.83], [-2.001, 8.005, -2.83], [-6.004, 8.005, -2.83], [2.001, 4.002, -2.83], [-2.001, 4.002, -2.83], [-4.002, 8.005, -1.415], [0.0, 4.002, -1.415], [-4.002, 4.002, -1.415], [-8.005, 8.005, -1.415], [4.002, 4.002, -1.415], [-8.005, 6.004, 0.0], [0.0, 6.004, 0.0], [-4.002, 6.004, 0.0], [-8.005, 10.006, 0.0], [0.0, 2.001, 0.0], [-2.001, 6.004, 1.415], [2.001, 2.001, 1.415], [-2.001, 2.001, 1.415], [-6.004, 6.004, 1.415], [-6.004, 10.006, 1.415], [-2.001, 8.005, 2.83], [2.001, 4.002, 2.83], [-2.001, 4.002, 2.83], [-6.004, 8.005, 2.83], [-10.006, 8.005, 2.83], [0.0, 4.002, 4.245], [-8.005, 8.005, 4.245], [4.002, 4.002, 4.245], [-4.002, 4.002, 4.245], [-4.002, 8.005, 4.245], [0.029, 5.998, 5.669], [-8.028, 10.016, 5.658], [-0.002, 2.002, 5.675], [-3.992, 5.993, 5.662], [-8.022, 6.001, 5.647], [-6.019, 5.986, 7.039], [-6.03, 10.016, 7.048], [-1.971, 5.978, 7.069], [1.988, 2.038, 7.097], [-1.984, 1.991, 7.126], [-1.999, 7.988, 8.441], [-6.056, 8.002, 8.431], [-10.037, 8.02, 8.466], [-1.926, 3.993, 8.537], [1.999, 4.001, 8.6], [-4.042, 7.939, 9.8], [-3.972, 4.016, 9.835], [-8.058, 8.009, 9.865], [0.035, 0.053, 9.968], [0.018, 4.097, 10.071], [-8.039, 5.939, 11.193], [-4.136, 5.978, 11.234], [0.018, 6.181, 11.372], [-7.968, 9.992, 11.336], [0.219, 1.795, 11.667], [-9.36, 7.873, 13.259], [-6.119, 6.598, 13.38], [-2.722, 7.084, 13.435], [-2.021, 1.572, 13.557], [-4.402, 8.972, 13.59], [-7.047, 9.088, 13.59], [-8.04, 11.596, 13.616], [-1.225, 4.513, 13.857], [-4.776, 6.755, 15.578], [-7.658, 7.302, 15.578], [1.027, 2.525, 15.589], [-8.352, 9.92, 15.635], [-6.784, 4.681, 15.671], [0.421, 5.21, 15.752], [-10.357, 7.893, 15.698], [-4.223, 3.988, 15.755], [-2.229, 5.982, 15.755], [-1.67, 3.073, 15.854], [3.03, 4.545, 15.812], [-5.603, 9.296, 15.885], [-7.164, 8.804, 17.964], [-1.775, 7.498, 17.974], [-0.436, 2.114, 17.995], [-6.437, 6.196, 17.909], [-1.161, 4.794, 18.012], [-7.812, 11.427, 17.996], [-4.404, 8.159, 17.984], [-3.17, 2.771, 18.019], [-9.826, 9.464, 17.886], [-9.129, 6.826, 17.983], [-3.81, 5.482, 17.953], [1.499, 4.085, 17.984], [-8.024, 5.645, 20.213], [-2.689, 4.338, 20.238], [2.668, 2.99, 20.178], [-3.321, 7.002, 20.222], [-2.006, 1.664, 20.239], [-8.684, 8.338, 20.174], [-5.347, 5.026, 20.217], [-0.046, 3.686, 20.208], [-6.678, 10.317, 20.263], [-5.98, 7.691, 20.192], [-0.676, 6.336, 20.245], [0.677, 0.962, 20.169]]}, "structure_relaxed_in_r2scan": {"lattice_angstrom": [[4.002, 4.002, 0.0], [-12.007, 8.005, 0.0], [-6.734, 2.576, 38.226]], "species": ["Sc", "Rh", "Rh", "Sc", "Rh", "Rh", "Rh", "Rh", "Rh", "Rh", "Rh", "Sc", "Be", "Rh", "Rh", "Sc", "Rh", "Rh", "Rh", "Sc", "Sc", "Rh", "Rh", "Be", "Te", "Te", "Te", "Sc", "Te", "Te", "Be", "Be", "Be", "Te", "Te", "Te", "Te", "Te", "Be", "Be", "Be", "Be", "Be", "Te", "Te", "Te", "Te", "Te", "Be", "Be", "Be", "Be", "Be", "Te", "Te", "Te", "Te", "Te", "Be", "Be", "Be", "Be", "Be", "Te", "Te", "Te", "Te", "Te", "Be", "Be", "Be", "Be", "Be", "Te", "Te", "Te", "Te", "Te", "Be", "Be", "Be", "Be", "Be", "Te", "Te", "Te", "Te", "Te", "Be", "Be", "Be", "Be", "Be", "Te", "Te", "Te", "Te", "Te", "Be", "Be", "Be", "Be", "Be", "Te", "Te", "Te", "Te", "Te", "Sc", "Sc", "Sc", "Sc", "Rh", "Rh", "Rh", "Te", "Rh", "Rh", "Sc", "Rh", "Rh", "Rh", "Rh", "Sc", "Rh", "Rh", "Rh", "Sc", "Rh", "Rh", "Rh", "Sc", "Sc", "Sc", "Rh", "Rh", "Rh", "Rh", "Rh", "Rh", "Rh", "Rh", "Rh", "Sc", "Sc", "Sc", "Rh", "Rh", "Rh", "Rh", "Rh", "Rh"], "cartesian_positions_angstrom": [[-4.233, 7.954, -15.945], [-0.789, 4.585, -15.906], [-6.079, 5.872, -15.87], [-9.454, 9.218, -15.758], [1.898, 3.937, -15.779], [-7.39, 11.252, -15.764], [-0.116, 1.939, -15.773], [-8.761, 6.602, -15.756], [-1.572, 7.179, -15.747], [-3.471, 5.254, -15.764], [-6.806, 8.574, -15.686], [-2.781, 2.594, -15.69], [-3.248, 7.015, -13.818], [-7.462, 5.332, -13.726], [-8.931, 10.752, -13.665], [0.415, 3.548, -13.69], [-1.842, 5.314, -13.667], [-10.982, 8.881, -13.526], [-5.468, 7.263, -13.605], [-4.861, 4.489, -13.605], [-6.193, 10.127, -13.564], [-1.628, 1.51, -13.407], [-8.198, 8.086, -13.281], [3.495, 4.065, -12.053], [0.126, 5.998, -12.027], [-4.09, 6.226, -11.438], [-8.025, 6.162, -11.36], [-2.084, 4.085, -11.311], [-8.174, 9.793, -11.213], [0.125, 2.109, -11.152], [-6.02, 9.998, -9.908], [-6.039, 6.011, -9.809], [-10.013, 9.987, -9.551], [-5.997, 3.979, -8.577], [1.999, 4.075, -8.48], [-5.99, 8.031, -8.488], [-2.002, 4.061, -8.509], [-10.055, 7.912, -8.402], [-4.028, 4.029, -7.142], [0.002, 4.004, -7.105], [-3.908, 8.018, -7.099], [-7.998, 7.983, -7.043], [3.905, 3.979, -7.016], [-0.006, 2.004, -5.649], [-7.996, 5.993, -5.65], [-8.013, 9.981, -5.635], [-0.006, 6.022, -5.675], [-3.998, 6.015, -5.672], [-6.004, 10.006, -4.245], [-2.001, 6.004, -4.245], [-6.004, 6.004, -4.245], [2.001, 2.001, -4.245], [-2.001, 2.001, -4.245], [-10.006, 8.005, -2.83], [-2.001, 8.005, -2.83], [-6.004, 8.005, -2.83], [2.001, 4.002, -2.83], [-2.001, 4.002, -2.83], [-4.002, 8.005, -1.415], [0.0, 4.002, -1.415], [-4.002, 4.002, -1.415], [-8.005, 8.005, -1.415], [4.002, 4.002, -1.415], [-8.005, 6.004, 0.0], [0.0, 6.004, 0.0], [-4.002, 6.004, 0.0], [-8.005, 10.006, 0.0], [0.0, 2.001, 0.0], [-2.001, 6.004, 1.415], [2.001, 2.001, 1.415], [-2.001, 2.001, 1.415], [-6.004, 6.004, 1.415], [-6.004, 10.006, 1.415], [-2.001, 8.005, 2.83], [2.001, 4.002, 2.83], [-2.001, 4.002, 2.83], [-6.004, 8.005, 2.83], [-10.006, 8.005, 2.83], [0.0, 4.002, 4.245], [-8.005, 8.005, 4.245], [4.002, 4.002, 4.245], [-4.002, 4.002, 4.245], [-4.002, 8.005, 4.245], [0.018, 6.004, 5.671], [-8.025, 10.017, 5.66], [-0.007, 2.003, 5.675], [-3.997, 5.995, 5.665], [-8.021, 6.001, 5.651], [-6.021, 5.986, 7.046], [-6.027, 10.017, 7.05], [-1.98, 5.988, 7.07], [1.988, 2.031, 7.088], [-1.994, 2.007, 7.113], [-2.014, 7.993, 8.461], [-6.052, 8.003, 8.444], [-10.026, 8.02, 8.472], [-1.941, 4.006, 8.536], [1.988, 4.01, 8.569], [-4.058, 7.958, 9.826], [-3.984, 4.02, 9.834], [-8.038, 8.032, 9.873], [0.017, 0.058, 9.924], [0.02, 4.093, 10.052], [-8.083, 5.981, 11.222], [-4.154, 5.988, 11.243], [0.02, 6.173, 11.357], [-8.061, 10.034, 11.32], [0.168, 1.81, 11.593], [-9.332, 8.016, 13.356], [-6.163, 6.551, 13.416], [-2.74, 7.023, 13.48], [-2.014, 1.556, 13.548], [-4.426, 8.89, 13.575], [-7.016, 9.098, 13.511], [-8.032, 11.651, 13.61], [-1.202, 4.485, 13.867], [-4.76, 6.756, 15.575], [-7.632, 7.331, 15.603], [1.05, 2.522, 15.592], [-8.349, 9.919, 15.601], [-6.749, 4.68, 15.639], [0.429, 5.206, 15.747], [-10.382, 7.898, 15.717], [-4.211, 4.008, 15.761], [-2.196, 5.951, 15.804], [-1.658, 3.071, 15.871], [3.031, 4.549, 15.827], [-5.588, 9.322, 15.87], [-7.128, 8.799, 17.945], [-1.756, 7.506, 17.967], [-0.394, 2.119, 17.986], [-6.435, 6.177, 17.893], [-1.165, 4.788, 18.038], [-7.8, 11.407, 17.993], [-4.412, 8.15, 17.984], [-3.172, 2.753, 18.01], [-9.79, 9.46, 17.872], [-9.108, 6.811, 17.97], [-3.811, 5.481, 17.965], [1.502, 4.05, 17.975], [-8.011, 5.632, 20.197], [-2.693, 4.316, 20.246], [2.664, 2.969, 20.166], [-3.304, 6.988, 20.22], [-1.992, 1.652, 20.219], [-8.659, 8.324, 20.15], [-5.324, 4.997, 20.218], [-0.04, 3.675, 20.204], [-6.668, 10.312, 20.236], [-5.956, 7.69, 20.187], [-0.657, 6.335, 20.245], [0.692, 0.961, 20.135]]}}, {"contact_face": "(100)", "contact_strains_percent": [2.7, 2.7], "area_angstrom2": 80.1, "formula": "Be40Rh49Sc21Te45", "electron_barrier_eV": 1.8, "hole_barrier_eV": 0.61, "interface_energy_J_per_m2": 0.39, "rough_electron_barriers_at_the_semiconductors_upper_and_lower_faces_from_the_field_in_its_middle_eV": [1.57, 2.03], "k_mesh": [4, 4, 1], "largest_force_eV_per_angstrom": 0.09, "relaxation_settled": true, "thickest_mixed_layer_angstrom": 0.6, "contact_atoms": 70, "contact_atoms_over_3.6_angstrom_from_the_semiconductors": 50, "structure_from_the_learned_potential": {"lattice_angstrom": [[4.002, 8.005, 0.0], [-8.005, 4.002, 0.0], [2.038, 2.893, 38.755]], "species": ["Rh", "Rh", "Rh", "Rh", "Rh", "Rh", "Rh", "Rh", "Rh", "Rh", "Rh", "Rh", "Sc", "Sc", "Rh", "Rh", "Sc", "Sc", "Sc", "Rh", "Be", "Sc", "Te", "Te", "Te", "Te", "Te", "Be", "Be", "Be", "Be", "Te", "Te", "Te", "Te", "Te", "Be", "Be", "Be", "Be", "Be", "Te", "Te", "Te", "Te", "Te", "Be", "Be", "Be", "Be", "Be", "Te", "Te", "Te", "Te", "Te", "Be", "Be", "Be", "Be", "Be", "Te", "Te", "Te", "Te", "Te", "Be", "Be", "Be", "Be", "Be", "Te", "Te", "Te", "Te", "Te", "Be", "Be", "Be", "Be", "Be", "Te", "Te", "Te", "Te", "Te", "Be", "Be", "Be", "Be", "Be", "Te", "Te", "Te", "Te", "Te", "Be", "Be", "Be", "Be", "Be", "Te", "Te", "Te", "Te", "Te", "Rh", "Sc", "Sc", "Sc", "Rh", "Sc", "Sc", "Rh", "Rh", "Rh", "Rh", "Rh", "Rh", "Rh", "Rh", "Rh", "Rh", "Rh", "Rh", "Sc", "Sc", "Sc", "Sc", "Sc", "Rh", "Rh", "Rh", "Rh", "Rh", "Rh", "Rh", "Rh", "Rh", "Rh", "Rh", "Rh", "Rh", "Rh", "Rh", "Sc", "Sc", "Sc", "Sc", "Sc", "Rh", "Rh", "Rh", "Rh", "Rh"], "cartesian_positions_angstrom": [[-6.688, 4.445, -15.737], [-3.514, 6.934, -15.727], [-6.293, 7.346, -15.731], [-3.859, 4.066, -15.711], [-1.094, 3.693, -15.715], [-0.63, 6.503, -15.678], [-3.126, 9.744, -15.668], [2.127, 6.131, -15.65], [-0.209, 9.35, -15.644], [-1.493, 0.894, -15.644], [-1.888, 8.12, -14.007], [-5.106, 5.689, -14.022], [0.203, 2.01, -13.925], [-2.354, 5.348, -13.845], [0.461, 4.834, -13.877], [-4.263, 11.298, -13.793], [-5.447, 2.949, -13.772], [-4.74, 8.468, -13.726], [0.941, 7.744, -13.7], [-2.538, 2.659, -13.704], [-0.843, 3.72, -12.292], [-2.004, 7.881, -11.576], [-4.273, 6.061, -11.603], [0.084, 5.839, -11.453], [-3.944, 10.148, -11.392], [0.167, 9.914, -11.42], [-0.076, 1.814, -11.079], [2.043, 5.978, -9.906], [-1.952, 10.194, -9.866], [-5.994, 6.045, -9.864], [-2.037, 1.994, -9.675], [-1.993, 8.076, -8.587], [-2.027, 4.084, -8.536], [-5.987, 8.026, -8.482], [-5.95, 4.083, -8.434], [1.962, 7.93, -8.438], [-3.967, 8.029, -7.112], [-0.079, 3.998, -7.112], [-0.046, 8.0, -7.073], [4.0, 7.997, -7.055], [-3.906, 3.999, -7.05], [-0.003, 9.997, -5.648], [-3.986, 6.027, -5.664], [-3.991, 10.0, -5.656], [-0.001, 2.002, -5.665], [-0.019, 5.995, -5.663], [2.001, 6.004, -4.245], [-2.001, 2.001, -4.245], [-2.001, 6.004, -4.245], [-2.001, 10.006, -4.245], [-6.004, 6.004, -4.245], [2.001, 8.005, -2.83], [-2.001, 4.002, -2.83], [-2.001, 8.005, -2.83], [-6.004, 4.002, -2.83], [-6.004, 8.005, -2.83], [-4.002, 8.005, -1.415], [0.0, 0.0, -1.415], [0.0, 4.002, -1.415], [0.0, 8.005, -1.415], [-4.002, 4.002, -1.415], [-4.002, 10.006, 0.0], [0.0, 2.001, 0.0], [0.0, 6.004, 0.0], [0.0, 10.006, 0.0], [-4.002, 6.004, 0.0], [-2.001, 6.004, 1.415], [-2.001, 10.006, 1.415], [-6.004, 6.004, 1.415], [2.001, 6.004, 1.415], [-2.001, 2.001, 1.415], [-2.001, 8.005, 2.83], [-6.004, 4.002, 2.83], [-6.004, 8.005, 2.83], [2.001, 8.005, 2.83], [-2.001, 4.002, 2.83], [0.0, 4.002, 4.245], [0.0, 8.005, 4.245], [-4.002, 4.002, 4.245], [-4.002, 8.005, 4.245], [4.002, 8.005, 4.245], [-0.006, 6.016, 5.65], [0.011, 9.994, 5.667], [-3.996, 6.005, 5.673], [-4.002, 10.004, 5.658], [-0.016, 1.996, 5.67], [1.987, 6.041, 7.051], [-6.015, 5.996, 7.064], [-1.995, 9.964, 7.062], [-1.984, 6.019, 7.088], [-2.006, 1.993, 7.114], [1.982, 4.04, 8.42], [-6.02, 3.952, 8.449], [-2.01, 4.022, 8.502], [-1.965, 8.002, 8.547], [2.003, 7.988, 8.567], [-4.043, 8.039, 9.837], [-4.059, 4.053, 9.872], [0.023, 3.981, 9.87], [-3.944, 11.934, 9.943], [0.015, 8.021, 10.073], [-4.324, 6.079, 11.219], [0.121, 1.951, 11.265], [-3.774, 2.151, 11.381], [0.019, 5.924, 11.391], [-3.982, 9.893, 11.412], [-6.178, 6.174, 13.373], [2.113, 4.958, 13.525], [-6.59, 3.452, 13.588], [-0.278, 8.181, 13.613], [-3.05, 8.649, 13.668], [-1.111, 2.604, 13.688], [-3.334, 5.761, 13.755], [-3.852, 2.96, 13.816], [-0.634, 5.406, 13.825], [-4.667, 7.399, 15.425], [0.605, 3.731, 15.438], [0.169, 0.984, 15.442], [-5.064, 4.623, 15.471], [-4.27, 10.231, 15.468], [-1.842, 7.072, 15.505], [1.024, 6.616, 15.495], [-1.49, 9.806, 15.496], [-2.624, 1.324, 15.512], [-2.226, 4.173, 15.556], [2.174, 4.978, 17.383], [-0.244, 8.21, 17.412], [-6.652, 3.406, 17.391], [-1.018, 2.581, 17.388], [-3.456, 5.82, 17.384], [-6.242, 6.194, 17.363], [-0.596, 5.4, 17.344], [-3.066, 8.624, 17.375], [2.584, 7.787, 17.335], [-3.869, 2.978, 17.363], [0.56, 3.798, 19.267], [-1.846, 7.002, 19.247], [-4.242, 10.197, 19.292], [-2.639, 1.415, 19.271], [-5.03, 4.584, 19.262], [-4.656, 7.386, 19.274], [0.976, 6.603, 19.27], [-1.443, 9.81, 19.297], [0.156, 1.0, 19.266], [-2.231, 4.199, 19.235], [2.147, 4.994, 21.16], [-0.231, 8.201, 21.154], [-6.65, 3.425, 21.156], [-1.038, 2.614, 21.172], [-3.436, 5.772, 21.149], [-6.269, 6.199, 21.154], [-0.642, 5.391, 21.148], [-3.035, 8.57, 21.176], [2.569, 7.828, 21.162], [-3.835, 3.008, 21.216]]}, "structure_relaxed_in_r2scan": {"lattice_angstrom": [[4.002, 8.005, 0.0], [-8.005, 4.002, 0.0], [2.063, 2.9, 38.717]], "species": ["Rh", "Rh", "Rh", "Rh", "Rh", "Rh", "Rh", "Rh", "Rh", "Rh", "Rh", "Rh", "Sc", "Sc", "Rh", "Rh", "Sc", "Sc", "Sc", "Rh", "Be", "Sc", "Te", "Te", "Te", "Te", "Te", "Be", "Be", "Be", "Be", "Te", "Te", "Te", "Te", "Te", "Be", "Be", "Be", "Be", "Be", "Te", "Te", "Te", "Te", "Te", "Be", "Be", "Be", "Be", "Be", "Te", "Te", "Te", "Te", "Te", "Be", "Be", "Be", "Be", "Be", "Te", "Te", "Te", "Te", "Te", "Be", "Be", "Be", "Be", "Be", "Te", "Te", "Te", "Te", "Te", "Be", "Be", "Be", "Be", "Be", "Te", "Te", "Te", "Te", "Te", "Be", "Be", "Be", "Be", "Be", "Te", "Te", "Te", "Te", "Te", "Be", "Be", "Be", "Be", "Be", "Te", "Te", "Te", "Te", "Te", "Rh", "Sc", "Sc", "Sc", "Rh", "Sc", "Sc", "Rh", "Rh", "Rh", "Rh", "Rh", "Rh", "Rh", "Rh", "Rh", "Rh", "Rh", "Rh", "Sc", "Sc", "Sc", "Sc", "Sc", "Rh", "Rh", "Rh", "Rh", "Rh", "Rh", "Rh", "Rh", "Rh", "Rh", "Rh", "Rh", "Rh", "Rh", "Rh", "Sc", "Sc", "Sc", "Sc", "Sc", "Rh", "Rh", "Rh", "Rh", "Rh"], "cartesian_positions_angstrom": [[-6.688, 4.425, -15.74], [-3.544, 6.919, -15.706], [-6.292, 7.332, -15.729], [-3.882, 4.07, -15.717], [-1.105, 3.692, -15.721], [-0.647, 6.488, -15.654], [-3.139, 9.749, -15.639], [2.112, 6.134, -15.637], [-0.22, 9.344, -15.611], [-1.518, 0.888, -15.628], [-1.908, 8.106, -14.036], [-5.139, 5.681, -13.969], [0.184, 2.015, -13.957], [-2.372, 5.322, -13.881], [0.457, 4.818, -13.87], [-4.277, 11.301, -13.741], [-5.454, 2.956, -13.798], [-4.777, 8.485, -13.756], [0.938, 7.733, -13.712], [-2.566, 2.67, -13.706], [-0.839, 3.734, -12.268], [-1.968, 7.925, -11.668], [-4.255, 6.079, -11.604], [0.114, 5.852, -11.461], [-3.961, 10.12, -11.38], [0.198, 9.949, -11.422], [-0.057, 1.829, -11.087], [2.048, 5.979, -9.875], [-1.951, 10.162, -9.844], [-6.002, 6.053, -9.854], [-2.019, 1.997, -9.676], [-1.983, 8.062, -8.591], [-2.018, 4.066, -8.504], [-5.983, 8.023, -8.471], [-5.943, 4.075, -8.447], [1.971, 7.941, -8.434], [-3.957, 8.034, -7.106], [-0.064, 3.996, -7.095], [-0.043, 8.007, -7.069], [4.011, 8.001, -7.056], [-3.913, 3.997, -7.044], [-0.004, 10.0, -5.643], [-3.987, 6.026, -5.664], [-3.991, 10.006, -5.655], [0.004, 2.003, -5.659], [-0.017, 5.998, -5.661], [2.001, 6.004, -4.245], [-2.001, 2.001, -4.245], [-2.001, 6.004, -4.245], [-2.001, 10.006, -4.245], [-6.004, 6.004, -4.245], [2.001, 8.005, -2.83], [-2.001, 4.002, -2.83], [-2.001, 8.005, -2.83], [-6.004, 4.002, -2.83], [-6.004, 8.005, -2.83], [-4.002, 8.005, -1.415], [0.0, 0.0, -1.415], [0.0, 4.002, -1.415], [0.0, 8.005, -1.415], [-4.002, 4.002, -1.415], [-4.002, 10.006, 0.0], [0.0, 2.001, 0.0], [0.0, 6.004, 0.0], [0.0, 10.006, 0.0], [-4.002, 6.004, 0.0], [-2.001, 6.004, 1.415], [-2.001, 10.006, 1.415], [-6.004, 6.004, 1.415], [2.001, 6.004, 1.415], [-2.001, 2.001, 1.415], [-2.001, 8.005, 2.83], [-6.004, 4.002, 2.83], [-6.004, 8.005, 2.83], [2.001, 8.005, 2.83], [-2.001, 4.002, 2.83], [0.0, 4.002, 4.245], [0.0, 8.005, 4.245], [-4.002, 4.002, 4.245], [-4.002, 8.005, 4.245], [4.002, 8.005, 4.245], [-0.01, 6.014, 5.656], [0.005, 9.995, 5.669], [-4.0, 6.004, 5.67], [-4.006, 10.004, 5.658], [-0.02, 1.999, 5.669], [1.986, 6.036, 7.057], [-6.018, 6.0, 7.06], [-2.002, 9.968, 7.064], [-1.993, 6.011, 7.089], [-2.013, 1.994, 7.111], [1.986, 4.038, 8.429], [-6.034, 3.958, 8.45], [-2.019, 4.015, 8.509], [-1.98, 7.996, 8.544], [1.993, 7.992, 8.566], [-4.045, 8.026, 9.86], [-4.074, 4.062, 9.869], [0.021, 3.971, 9.869], [-3.967, 11.954, 9.941], [0.006, 8.017, 10.04], [-4.302, 6.067, 11.228], [0.089, 1.962, 11.268], [-3.941, 2.133, 11.368], [0.009, 5.93, 11.382], [-4.01, 9.905, 11.413], [-6.176, 6.171, 13.334], [2.11, 4.941, 13.571], [-6.553, 3.451, 13.633], [-0.276, 8.182, 13.675], [-3.068, 8.674, 13.623], [-1.087, 2.624, 13.735], [-3.317, 5.758, 13.786], [-3.816, 2.966, 13.778], [-0.614, 5.405, 13.791], [-4.66, 7.405, 15.416], [0.622, 3.746, 15.452], [0.17, 0.976, 15.426], [-5.045, 4.616, 15.473], [-4.264, 10.235, 15.458], [-1.838, 7.086, 15.501], [1.042, 6.62, 15.494], [-1.473, 9.802, 15.503], [-2.614, 1.303, 15.497], [-2.211, 4.177, 15.562], [2.186, 4.978, 17.388], [-0.227, 8.208, 17.416], [-6.642, 3.407, 17.384], [-1.005, 2.571, 17.373], [-3.444, 5.826, 17.375], [-6.225, 6.199, 17.359], [-0.595, 5.41, 17.375], [-3.045, 8.628, 17.397], [2.595, 7.777, 17.349], [-3.854, 2.978, 17.374], [0.563, 3.794, 19.256], [-1.829, 6.994, 19.235], [-4.234, 10.202, 19.284], [-2.629, 1.423, 19.259], [-5.023, 4.588, 19.245], [-4.646, 7.382, 19.264], [0.993, 6.61, 19.267], [-1.434, 9.821, 19.28], [0.167, 1.002, 19.251], [-2.22, 4.19, 19.222], [2.154, 4.988, 21.148], [-0.22, 8.208, 21.129], [-6.625, 3.433, 21.134], [-1.034, 2.616, 21.153], [-3.425, 5.747, 21.122], [-6.263, 6.195, 21.113], [-0.626, 5.397, 21.115], [-3.031, 8.566, 21.101], [2.594, 7.842, 21.116], [-3.82, 3.007, 21.182]]}}], "notes_on_the_results": {"notes": ["in cells 1, 2, 3 and 4 the two interfaces together are rich in the semiconductor's anions, as the search could choose among a face's endings and add atoms; a real contact with fewer to draw on could have another barrier", "at hole barriers under 0.00 eV the Fermi level is inside r²SCAN's own valence band, whose holes may hold the barrier up", "in 3 of its 4 cells the two crystals have mixed, so the interface isn't abrupt: the barrier there is that of the mixed layer found, and not of the contact's own crystal and face, and the interface energy includes the heat of that reaction, as far as this thin cell and short search let it go", "the search could add or remove atoms at the chemical potentials given, as if from a reservoir, and the interface energy includes what that gained; had the two crystals been their only source, with pure elements left over, the same cells would give 1.21 J/m², or less if those elements reacted in turn"]}, "run_times": ["structure search with the learned potential PET-MAD, 4 runs (123 to 155 atoms): 759 to 1,250 s each on 16 vCPUs (AMD EPYC).", "r²SCAN relaxation in our DFT code, 4 runs (123 to 155 atoms): 99 to 239 s each on 16 vCPUs (AMD EPYC).", "r²SCAN single point in our DFT code (123 atoms): 1,268 s on 16 vCPUs (Intel Xeon).", "r²SCAN single point in our DFT code, 2 runs (124 to 152 atoms): 164 to 463 s each on 16 vCPUs (AMD EPYC, Intel Xeon).", "r²SCAN single point in our DFT code (155 atoms): 138 s on 60 vCPUs (Intel Xeon)."]}